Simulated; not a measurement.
{"formula": "DyRuAsO", "space_group": "P4/nmm", "property": "electric field gradients and quadrupole couplings", "method": {"name": "r²SCAN", "program": "our DFT code", "known_error": "In our tests on 74 crystals, 83 quadrupole couplings of various elements lay typically 10% from the measured ones, and within 25% four times in five, though small ones can be far off."}, "notes": ["The gradients are for atoms at rest. Vzz is the tensor's principal value of largest size. A coupling is the size of eQVzz/h, for the isotope's tabulated quadrupole moment Q (Stone, IAEA, INDC(NDS)-0833, 2021).", "In our tests on five metals of lanthanides with 4f in the core, each relaxed in both codes, our DFT code's and VASP's gradients at atoms other than the lanthanide and Pt differed by up to a quarter, and small ones and their asymmetries by more.", "Any hyperfine field from the 4f moments of Dy is left out.", "The remaining notes are on the crystal's structure and ground state.", "Dy is calculated as trivalent, with its 4f electrons held in the core, so their moment and levels are left out. Its PAW file is pslibrary's, regenerated with an added f projector that was set by agreement with VASP."], "caution": "Some of these results are doubtful; see the notes after them.", "values": {"sites": {"Dy": {"Vzz_1e21_V_per_m2": null}, "Ru": {"Vzz_1e21_V_per_m2": 4.9, "asymmetry": 0.0, "isotope": "101Ru", "quadrupole_coupling_size_MHz": 54.4, "highest_NQR_line_MHz": 16.3}, "As": {"Vzz_1e21_V_per_m2": -6.52, "asymmetry": 0.0, "Vzz_axis": "along c", "isotope": "75As", "quadrupole_coupling_size_MHz": 49.0, "highest_NQR_line_MHz": 24.5}, "O": {"Vzz_1e21_V_per_m2": -0.08, "asymmetry": 0.0, "isotope": "17O", "quadrupole_coupling_size_MHz": 0.052, "highest_NQR_line_MHz": 0.016}}}, "structure": {"origin_choice": 2, "cell": {"a": 4.015, "c": 8.054}, "sites": [["Dy", "2c", 0.25, 0.25, 0.3708], ["Ru", "2a", 0.75, 0.25, 0], ["As", "2c", 0.25, 0.25, 0.8343], ["O", "2b", 0.75, 0.25, 0.5]], "relaxed_in": "r²SCAN", "starting_structure": "a measured one from the Crystallography Open Database"}, "ground_state": {"method": "r²SCAN", "program": "our DFT code", "energy_above_hull_meV_per_atom": 0, "magnetic_order_without_4f_moments": "none"}, "notes_on_the_results": {"notes": ["In 10²¹ V/m², Vzz comes out as +13.0 (asymmetry 0.00) at Dy. That isn't given as a value, since the 4f electrons are frozen as a round shell, which leaves out their own gradient.", "By Löwdin's projections, As's p orbital along the axis of Vzz holds 1.23 electrons, and the two across it 1.17 each on average. These counts move charge from anions to cations, so they compare only between sites with like neighbours, and to about 0.03 electron. In our tests an imbalance of under 0.2 electron followed the gradient poorly.", "At Ru and O, a coarser mesh of k-points may change the gradient by up to a quarter, or by 0.04 × 10²¹ V/m² where it is small.", "The remaining notes are on the crystal's structure and ground state.", "The crystal's relaxation began in space group Pmmn with 8 atoms in the primitive cell, and ended within 0.03 Å of the higher symmetry of space group P4/nmm."]}, "run_times": {"this_property": ["Our DFT code, r²SCAN single point with electric field gradients (8 atoms, 2,800 k-points): 14 s on 16 vCPUs (AMD EPYC).", "Our DFT code, r²SCAN single point with electric field gradients (8 atoms, 1,440 k-points): 25 s on 4 vCPUs (AMD EPYC).", "Our DFT code, r²SCAN single point (8 atoms, 648 k-points): 17 s on 4 vCPUs (AMD EPYC).", "Together these used 6.5 vCPU-minutes."]}}